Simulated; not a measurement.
{"title": "BCl* → B* + Cl*, bridging the two atoms of one dimer (Si and Si) on Si(001)-2×1", "sort": "decomposition of an adsorbed fragment", "process": "epitaxy on Si from the vapour, or its doping, pretreatment or contamination", "equation": "BCl* → B* + Cl*", "surface": "Si(001)-2×1: rows of dimers, eight to a cell. It is clean but for the reacting site. The site is the two atoms of one dimer (Si and Si), which the group bridges. In the equation, * marks a group on the surface.", "series": [{"series": "decomposition of an adsorbed fragment, as the reaction changes (crystal: Si; face: (001)-2×1; cover of the other sites: none; bridging the two atoms of one dimer (Si and Si))", "what_changes": "the reaction", "here": "BCl* → B* + Cl*"}, {"series": "decomposition of an adsorbed fragment, as the crystal changes (reaction: BCl* → B* + Cl*; face: (001)-2×1; cover of the other sites: none; site: the two atoms of one dimer, bridged)", "what_changes": "the crystal", "here": "Si, bridging the two atoms of one dimer (Si and Si)"}, {"series": "decomposition of an adsorbed fragment, as the crystal changes (reaction: BCl* → B* + Cl*; face: (001)-2×1; cover of the other sites: none; strain: that of growth on Si; bridging the two atoms of one dimer (Si and Si))", "what_changes": "the crystal", "here": "Si"}, {"series": "decomposition of an adsorbed fragment, as the site changes (reaction: BCl* → B* + Cl*; crystal: Si; face: (001)-2×1; cover of the other sites: none)", "what_changes": "the site", "here": "bridging the two atoms of one dimer (Si and Si)"}, {"series": "decomposition of an adsorbed fragment, as the top layers change (reaction: BCl* → B* + Cl*; crystal: Si; face: (001)-2×1; cover of the other sites: none; site: the two atoms of one dimer, bridged)", "what_changes": "the top layers", "here": "the crystal's own, bridging the two atoms of one dimer (Si and Si)"}], "method": {"slab": "The slab has 7 atomic layers, and was built at the bulk's r²SCAN+rVV10 lattice constants. Its lowest two layers are held, as is the underside's ending of H. The top's reconstruction and cover were chosen, and weren't tested against others. For this record DFT relaxed all but the 64 held atoms of the slab's 146 (BSi₁₁₂H₃₂Cl), in a periodic cell of 15.37 by 15.37 Å at 90° (2.36 nm²) that is 25 Å high.", "dft": "Plane-wave PAW DFT in our DFT code, with a cutoff of 510 eV (around which the plane waves fade out), the single k-point (0.25, 0.25), Gaussian smearing of 0.02 eV and a dipole correction. Structures were converged on r²SCAN+rVV10's own forces, to 0.03 eV/Å unless a doubt says otherwise, by our optimiser, in which a learned potential only chooses the next point. Each energy is then a single point with a search for lower electronic states, magnetic ones included. The values in HSE06-D3(BJ), rev-vdW-DF2 and RPBE are such single points on r²SCAN+rVV10's structures, and not those methods' own minima or saddles. RPBE has no dispersion term, so can put a state that dispersion binds, as it does a large adsorbed molecule, far too high.", "search": "Paths were searched with the potential PET-MAD (PET-MAD-S 1.6, learned from r²SCAN without spin), with D3(BJ) added. From 4 choices of reacting atoms it relaxed 103 poses with the bonds half made, tried to climb from 9 of them to saddles, and drove the bonds from 10 other starts, and found 19 paths, repeats included. 3 of the lowest paths were then tried in DFT. The record gives one that runs downhill from the gas if there is one, and otherwise the lowest, preferring those without side reactions. Each saddle has a negative curvature in DFT, and was followed down on both sides. A lower path, or another reaction altogether, may exist. For the product, DFT also began from a like step's form, with this step's elements put in and relaxed on a learned potential.", "zero_point_terms": "They are harmonic, from the vibrations of 8 atoms at and around the reacting bonds, with all the others held. Each is for r²SCAN+rVV10's own states, and needn't suit a method whose value is between others.", "warnings": "The optimiser's points go through the program's interface for dynamics, which can warn of a trajectory's energy whenever the search jumps to an unrelated structure. A real change of electronic state at a given structure shows against its single point, and is then listed as a doubt."}, "known_errors": ["This sort of step missed our check against measurements. Against a barrier that we estimated from the measured lifetime of SiH₃ on Si(001) and an assumed prefactor, with zero-point terms added and the lowest of our mechanisms, r²SCAN+rVV10 was 0.34 eV too low (36% of its size). On the same structures the error was 0.34 eV (37%) in HSE06-D3(BJ), 0.53 eV (56%) in rev-vdW-DF2, 0.40 eV (43%) in RPBE.", "In 94 random steps of this kind, a second search with two to four times the tries found a path more than 0.1 eV lower, or one with no barrier, in 6, where barriers averaged 1.0 eV. Six slower ones hadn't ended, and neither search can find a mechanism that wasn't among its routes.", "On our structures, mostly of non-metals, VASP's single points repeated 133 of r²SCAN+rVV10's barriers to 0.008 eV on average (1% of their mean size), and 159 reaction energies to 0.012 eV (1%). A finer k-mesh moved such values by under 0.01 eV on average (under 1%), and by 0.17 eV at most.", "Energies are electronic ones, extrapolated to no smearing, with no zero-point, thermal or entropy terms and no spin–orbit coupling. They hold for this slab and coverage, and the slab's size wasn't varied for this case."], "doubts": ["Some of these results are doubtful; see the notes after them."], "reacting_bonds": {"site_and_mechanism": "the group's Cl moves to a surface Si atom that is two bonds from its site", "bonds_to_form": ["Cl146–Si15"], "bonds_to_break": ["B145–Cl146"]}, "outcome": "One saddle was found on the path.", "values": [{"quantity": "barrier", "definition": "The energy of the saddle less that of the surface before the step.", "eV": {"r²SCAN+rVV10": 1.17, "HSE06-D3(BJ)": 1.22, "rev-vdW-DF2": 1.07, "RPBE": 1.21}, "agreement": "The slab's 3 methods with dispersion span 0.15 eV, or 13% of r²SCAN+rVV10's value.", "zero_point_term_to_add_eV": {"r²SCAN+rVV10": -0.02}}, {"quantity": "reverse barrier", "definition": "The energy of the saddle less that of the path's end.", "eV": {"r²SCAN+rVV10": 0.62, "HSE06-D3(BJ)": 0.66, "rev-vdW-DF2": 0.55, "RPBE": 0.6}, "agreement": "The slab's 3 methods with dispersion span 0.11 eV, or 18% of r²SCAN+rVV10's value.", "zero_point_term_to_add_eV": {"r²SCAN+rVV10": -0.01}}, {"quantity": "reaction energy", "definition": "The energy of the path's end less that of the surface before the step. It's negative where the step releases energy. The product is the minimum in which this path ends, and may not be the lowest.", "eV": {"r²SCAN+rVV10": 0.55, "HSE06-D3(BJ)": 0.56, "rev-vdW-DF2": 0.53, "RPBE": 0.61}, "agreement": "The slab's 3 methods with dispersion agree on the sign, and span 0.03 eV, or 5% of r²SCAN+rVV10's value. RPBE, without dispersion, has the same sign as r²SCAN+rVV10.", "zero_point_term_to_add_eV": {"r²SCAN+rVV10": -0.01}}, {"quantity": "reaction energy to the lowest product found", "definition": "The same equation's energy, to the lowest product found, which DFT relaxed from a form that this or a like step had reached. This case's series take this value. In it Si16 is bonded to Cl146, Si28, Si32 and Si15; Si24 is bonded to B145, Si8, Si40, Si39 and Si12; Si28 is bonded to B145, Si43, Si16, Si44 and Si12; B145 is bonded to Si12, Si11, Si24 and Si28; Cl146 is bonded to Si16.", "eV": {"r²SCAN+rVV10": 0.05, "HSE06-D3(BJ)": -0.06, "rev-vdW-DF2": -0.06, "RPBE": 0.07}, "agreement": "The slab's 3 methods with dispersion disagree on the sign, and span 0.11 eV. RPBE, without dispersion, has the same sign as r²SCAN+rVV10."}], "rate_constants": {"about": "log₁₀ of rates in s⁻¹ over one saddle at one site, by harmonic transition-state theory. Each takes its method's energies, and r²SCAN+rVV10's quantum vibrations of the atoms that the zero-point terms cover, with those under 50 cm⁻¹ raised to that. The spread is that of the methods with dispersion. It isn't the whole error, since tunnelling, other paths, anharmonic motion and the other atoms' entropy are left out. None is given where a barrier is too low for the theory, or from a molecule that the method binds by under 3kT. They haven't been checked against measurements, and aren't rates of growth or etching.", "tables": [{"of": "From the surface before the step over the saddle.", "rates": [{"celsius": 400, "log10_per_second": {"r²SCAN+rVV10": 3.6, "HSE06-D3(BJ)": 3.2, "rev-vdW-DF2": 4.3, "RPBE": 3.2}, "spread_in_decades": 1.1}, {"celsius": 600, "log10_per_second": {"r²SCAN+rVV10": 5.6, "HSE06-D3(BJ)": 5.3, "rev-vdW-DF2": 6.1, "RPBE": 5.3}, "spread_in_decades": 0.8}, {"celsius": 800, "log10_per_second": {"r²SCAN+rVV10": 6.8, "HSE06-D3(BJ)": 6.6, "rev-vdW-DF2": 7.3, "RPBE": 6.6}, "spread_in_decades": 0.7}, {"celsius": 1000, "log10_per_second": {"r²SCAN+rVV10": 7.7, "HSE06-D3(BJ)": 7.5, "rev-vdW-DF2": 8.1, "RPBE": 7.5}, "spread_in_decades": 0.6}]}, {"of": "Backwards from the path's end over the saddle.", "rates": [{"celsius": 400, "log10_per_second": {"r²SCAN+rVV10": 7.7, "HSE06-D3(BJ)": 7.4, "rev-vdW-DF2": 8.2, "RPBE": 7.8}, "spread_in_decades": 0.8}, {"celsius": 600, "log10_per_second": {"r²SCAN+rVV10": 8.8, "HSE06-D3(BJ)": 8.5, "rev-vdW-DF2": 9.2, "RPBE": 8.8}, "spread_in_decades": 0.7}, {"celsius": 800, "log10_per_second": {"r²SCAN+rVV10": 9.4, "HSE06-D3(BJ)": 9.2, "rev-vdW-DF2": 9.8, "RPBE": 9.5}, "spread_in_decades": 0.6}, {"celsius": 1000, "log10_per_second": {"r²SCAN+rVV10": 9.9, "HSE06-D3(BJ)": 9.7, "rev-vdW-DF2": 10.2, "RPBE": 9.9}, "spread_in_decades": 0.5}]}]}, "notes": ["HSE06-D3(BJ)'s values are less sure, since the program warned of the surface before the step, the saddle and the path's end (dispersion reference change)."], "states": {"about": "All of these are r²SCAN+rVV10's, unless a key names another method. An atom's number is its place in the cell, and a bonded neighbour is any atom within about 1.3 times the sum of the covalent radii, which at a saddle can be a mere contact. Energies count from the surface before the step, with any arriving gas far away. An imaginary wavenumber is from DFT's curvature along a direction that the optimiser's model gave, so its size is a lower limit. Bader's charges are left out where their basins were doubtful, and on a slab with covalent bonds between like atoms, where their signs can mislead. Löwdin's are on another scale, and are too positive by the electrons that their orbitals miss, as their mean shows. A slab's gap and edges are those of the whole thin slab at its k-points, surface states and underside included, so they aren't the material's own. Those points omit Γ, so they can overstate even the slab's gap, and serve only to compare states. The dipole is the whole cell's, and is positive where its positive end is on top.", "in_order": [{"state": "the surface before the step", "is": "a minimum", "energy_eV": 0.0, "lengths_Å": {"Cl146–Si15": 6.28, "B145–Cl146": 1.73}, "bonded_neighbours_Å": {"Si15": "Si31 2.32, Si16 2.32, Si27 2.33", "B145": "Cl146 1.73, Si12 1.96, Si11 1.97", "Cl146": "B145 1.73"}, "loewdin_charges_e": {"Si15": 0.24, "B145": -0.24, "Cl146": 0.08, "mean of all atoms": 0.04}, "gap_eV": {"r²SCAN+rVV10": 0.63, "HSE06-D3(BJ)": 1.0}, "band_edges_from_the_vacuum_eV": {"r²SCAN+rVV10": {"highest_filled": -5.36, "lowest_empty": -4.73}, "HSE06-D3(BJ)": {"highest_filled": -5.53, "lowest_empty": -4.52}}, "dipole_e_Å": -0.34}, {"state": "the path's start", "is": "a minimum", "energy_eV": 0.0, "lengths_Å": {"Cl146–Si15": 4.09, "B145–Cl146": 1.73}}, {"state": "the saddle", "is": "a saddle", "energy_eV": 1.17, "lengths_Å": {"Cl146–Si15": 2.22, "B145–Cl146": 2.47}, "angles_deg": {"B145–Cl146–Si15": 99}, "imaginary_wavenumber_per_cm": 189, "bonded_neighbours_Å": {"Si15": "Cl146 2.22, Si27 2.37, Si16 2.39, Si31 2.43", "B145": "Si11 1.90, Si12 1.94", "Cl146": "Si15 2.22"}, "loewdin_charges_e": {"Si15": 0.32, "B145": -0.28, "Cl146": -0.1, "mean of all atoms": 0.04}, "gap_eV": {"r²SCAN+rVV10": 0.54, "HSE06-D3(BJ)": 0.9}, "dipole_e_Å": -0.4}, {"state": "the path's end", "is": "a minimum", "energy_eV": 0.55, "lengths_Å": {"Cl146–Si15": 2.09, "B145–Cl146": 4.46}, "bonded_neighbours_Å": {"Si15": "Cl146 2.09, Si27 2.36, Si31 2.36, Si16 2.44", "B145": "Si11 1.89, Si12 1.89", "Cl146": "Si15 2.09"}, "loewdin_charges_e": {"Si15": 0.38, "B145": -0.26, "Cl146": -0.24, "mean of all atoms": 0.04}, "gap_eV": {"r²SCAN+rVV10": 0.53, "HSE06-D3(BJ)": 0.89}, "dipole_e_Å": -0.54}]}, "structures": {"about": "Positions in Å of the reacting groups and the atoms that hold them, with the vacuum along +z. The slab is periodic in its plane, so two bonded atoms may be printed a cell apart. The minima and saddles are r²SCAN+rVV10's.", "the path's start": "Si11 8.40 7.67 14.96; Si12 10.94 7.67 14.91; Si15 8.71 11.57 14.56; Si16 10.93 11.55 15.22; Si27 7.76 9.59 13.78; Si31 7.80 13.57 13.81; B145 9.71 7.98 16.40; Cl146 9.70 9.13 17.70", "the saddle": "Si11 8.18 7.69 14.78; Si12 10.86 7.85 14.92; Si15 8.74 11.38 14.93; Si16 11.10 11.58 15.23; Si27 7.78 9.67 13.61; Si31 7.83 13.41 13.96; B145 9.40 8.11 16.17; Cl146 8.50 10.30 16.86", "the path's end": "Si11 8.28 7.71 14.83; Si12 11.06 7.71 14.78; Si15 8.52 11.56 15.01; Si16 10.93 11.53 15.33; Si27 7.78 9.72 13.73; Si31 7.83 13.49 13.82; B145 9.69 7.64 16.09; Cl146 7.56 11.48 16.86"}, "notes_on_the_results": {"doubts": ["The program warned of the lowest product in HSE06-D3(BJ) (dispersion reference change)."]}, "run_times": ["relaxations with the learned potential PET-MAD and D3(BJ) (146 atoms): 72 s on 8 vCPUs (AMD EPYC).", "r²SCAN+rVV10 relaxation in our DFT code, with the learned potential PET-MAD choosing the steps, 6 runs (146 atoms): 68 to 478 s each on 16 vCPUs (AMD EPYC, AMD EPYC 9755, Intel Xeon).", "r²SCAN+rVV10 single point in our DFT code, with a search for lower electronic states, 9 runs (146 atoms): 147 to 676 s each on 16 vCPUs (AMD EPYC, AMD EPYC 9755, Intel Xeon).", "search for the step's paths with the learned potential PET-MAD and D3(BJ) (146 atoms): 657 s on 16 vCPUs (Intel Xeon).", "r²SCAN+rVV10 search for saddles and their ends in our DFT code, with the learned potential PET-MAD choosing the steps (146 atoms): 1,558 s on 16 vCPUs (Intel Xeon).", "rev-vdW-DF2 single point in our DFT code, with a search for lower electronic states, 2 runs (146 atoms): 68 to 185 s each on 16 vCPUs (AMD EPYC, AMD EPYC 9755).", "RPBE single point in our DFT code, with a search for lower electronic states, 2 runs (146 atoms): 87 to 269 s each on 16 vCPUs (AMD EPYC 9755, Intel Xeon).", "HSE06-D3(BJ) single point in our DFT code, with a search for lower electronic states (146 atoms): 21 s on one H100.", "HSE06-D3(BJ) single point in our DFT code, with a search for lower electronic states (146 atoms): 809 s on 16 vCPUs (Intel Xeon).", "rev-vdW-DF2 single points on 2 structures in our DFT code, with a search for lower electronic states (146 atoms): 150 s on 16 vCPUs (AMD EPYC).", "RPBE single points on 2 structures in our DFT code, with a search for lower electronic states (146 atoms): 170 s on 16 vCPUs (AMD EPYC).", "HSE06-D3(BJ) single points on 2 structures in our DFT code, with a search for lower electronic states (146 atoms): 1,164 s on 16 vCPUs (AMD EPYC).", "r²SCAN+rVV10 force constants by finite differences in our DFT code, 3 runs (146 atoms): 450 to 884 s each on 16 vCPUs (AMD EPYC, Intel Xeon).", "search for the lowest product with the learned potential PET-MAD and D3(BJ) (146 atoms): 475 s on 16 vCPUs (AMD EPYC)."]}